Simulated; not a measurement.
{"series": "Guests making the same hops into vacancies of amorphous W₂N, in which only the guest changes", "guest": "Sb", "host": "amorphous W₂N", "what": "One Sb atom on a site of W, hopping into a vacancy of that site's element beside it. A real glass needn't diffuse by vacancies, which can close up, above all when it's warm.", "method": "Plane-wave PAW DFT in our DFT code, in neutral cells at the host's own lattice, with a Gaussian smearing of 0.1 eV and no vibrational terms. r²SCAN relaxed the atoms to about 0.025 eV/Å, and ran climbing-image elastic bands to 0.06, at the one k-point (¼, ¼, ¼) and without the program's default test that a top has only one unstable direction. Its energies are single points with a search for lower electronic states, on a shifted 2×2×2 mesh, with a smooth cutoff centred on 510 eV, and are extrapolated to no smearing. PBEsol and RPBE have the same structures, scaled to the host's volume in that functional, with no relaxation or search of their own, so a very low barrier can come out negative. They start from r²SCAN's state, or for a foreign guest from V to Ni afresh, with a moment on it.", "search": "The learned potential PET-MAD-S 1.6 tried 24 random vacancies, each with up to three of its nearest like atoms. 23 stayed open at both ends of a hop with a barrier, and each took its easiest such hop. r²SCAN ran 12 of them for the host's own atom, and these are among those that it confirmed. So they aren't a fair sample of all its sites, and probably favour that atom over a guest. A guest starts from that atom's band. The potential also relaxed three bowed paths for it, and r²SCAN ran the lowest that went another way, if that was about as low. Other neighbours' hops, and the vacancy's way back round the guest, weren't tried.", "definitions": "The substitution energy is that of exchanging a host atom for the guest, with both elements as reservoirs. It and the binding count from any lower state to which the host relaxed once its atom was put back (host_settled_by_eV). A vacancy's formation energy is against its own element too. The binding is positive where the guest makes the vacancy cheaper to form. The barrier is the path's top over its start. The activation over the host's own atom is the guest's barrier, less that atom's on the same hop and less the binding. An element's reference is its crystal, relaxed in each functional: rhombohedral Sb; body-centred cubic W. A rate is (kT/h) exp(−barrier/kT), with that prefactor assumed, for a guest that is already at the start. It ignores the hop back, and so is no rate of diffusion. Neighbours lie within 0.45 Å of the sum of the two covalent radii. Charges and volumes are Bader's, and are null where the program warned of unstable basins at or beside the guest, and for Be, whose charges proved erratic. Moments are Hirshfeld's, and in a host that is otherwise no magnet a small one on the cell alone may be an artefact. atoms_near lists those within 3.6 Å of the guest, by their x, y and z from it in Å. band is at the one k-point, and gives each image's distance of the guest from its start in Å, and its energy in eV. Of the other bands, an unfinished one was usually stopped as too high, so its top is no saddle, and one to no well ends under 0.05 eV below its top. band's_warnings are the program's own codes. estimated_change_at_a_relaxed_volume_eV comes from the pressures and the bulk modulus, and isn't included in any value.", "lab_check": "This sort of host hasn't been checked. In metallic glasses, changes between guests in the main method's mean activation over the host's own atom missed those in measured activation energies of diffusion by 105% of their size.", "known_errors": "Sites differ, and one guest's barriers in one host scatter by a median 60% of their mean. A missed path leaves a barrier too high. Twice as many bowed paths from another seed moved 48 barriers by a mean of 0.000 eV (0.0% of their mean size). Going from the one k-point to the mesh moved 1309 barriers of voids and vacancies by a mean of 0.05 eV (5% of their mean size), and a 3×3×3 mesh then moved 16 voids' barriers by a mean of 0.02 eV (1% of their mean size). VASP's r²SCAN, on the same structures, differed from 23 barriers by a mean of 0.005 eV (0.5% of their mean size). The test of a top's order left 13 voids' barriers unchanged, 12 of them in metallic glasses. Three more, in trial cells of nitrides, gave no comparison, as the repeat found a lower start. No larger cell was tried.", "the_host": {"cells": "3 periodic cells with no surface, chosen from four or five for a low energy and no strong Bragg peak, though so small a cell can be partly ordered or demixed. Learned potentials quenched them from the melt (PET-MAD-S 1.6 at about 300 K/ps), with springs to keep hot anions from pairing. The learned PET-MAD-S 1.6 annealed each briefly and kept whichever of 520 or more local disturbances, swaps of unlike atoms among them, lowered it, and r²SCAN relaxed it to about zero stress. Such a glass can still settle further, and a deposited film can be more porous, less pure or crystalline.", "atoms_in_a_cell": {"N": 36, "W": 72}, "in_r²SCAN_without_spin": {"density_g_cm3": 16.05, "one_cell's_rough_bulk_modulus_GPa": 280, "states_at_the_Fermi_level_per_eV_and_atom": 0.44, "mean_Bader_charges_e": {"N": -1.51, "W": 0.76}}}, "over_the_hops": {"on_W_sites": {"substitution_energy_eV": {"count": 4, "mean": {"r²SCAN": 1.13, "PBEsol": 0.98, "RPBE": 1.19}, "r²SCAN's_range": [0.62, 1.77], "methods'_agreement_beyond_0.05_eV": {"on_each_member's_sign": {"agree": 4, "disagree": 0}, "on_each_pair's_order": {"agree": 6, "disagree": 0}}}, "binding_to_the_vacancy_eV": {"count": 2, "mean": {"r²SCAN": 0.52, "PBEsol": 0.52, "RPBE": 0.55}, "r²SCAN's_range": [0.42, 0.63], "r²SCAN's_standard_error": 0.1, "methods'_agreement_beyond_0.05_eV": {"on_each_member's_sign": {"agree": 2, "disagree": 0}, "on_each_pair's_order": {"agree": 1, "disagree": 0}}}, "barrier_eV": null, "activation_over_the_host's_own_atom_eV": null}}, "hops": [{"hop": 1, "cell": 1, "between_sites_of": "W", "no_barrier": "From both sites the guest relaxed to within 1 Å of one place, so it makes no hop between them.", "substitution_energy_eV": {"r²SCAN": 1.04, "PBEsol": 0.82, "RPBE": 1.04}, "binding_to_the_vacancy_eV": {"r²SCAN": 0.42, "PBEsol": 0.36, "RPBE": 0.46}, "barrier_of_the_host's_own_atom_eV": {"r²SCAN": 1.27, "PBEsol": 1.15, "RPBE": 1.23}, "vacancy's_formation_energy_with_no_guest_eV": {"r²SCAN": 0.19, "PBEsol": 0.34, "RPBE": 0.08}, "in_r²SCAN": {"with_no_vacancy": {"distance_from_the_site_Å": 0.6, "neighbours": {"W": {"count": 10, "shortest_Å": 2.59, "mean_Å": 2.83}}, "charge_e": -0.25, "volume_Å³": 17.4, "moment_μB": 0.0}, "at_the_start": {"neighbours": {"W": {"count": 9, "shortest_Å": 2.6, "mean_Å": 2.94}}, "charge_e": -0.05, "volume_Å³": 19.8, "moment_μB": 0.0, "atoms_near": "N -0.77 -0.35 -2.42; W 0.74 -1.70 -1.83; N -0.83 1.46 2.01; W 0.11 -0.32 2.63; W -2.05 1.22 -1.38; W 2.51 0.96 -0.75; W 1.09 2.28 1.49; W 0.40 2.76 -0.99; W 1.37 -2.37 1.18; N -1.83 -1.18 2.41; W 2.88 -0.24 1.64; W -2.72 0.57 2.03; W 0.82 0.80 -3.33; W -1.57 3.04 0.89; W -2.31 -1.72 -2.08"}}}, {"hop": 2, "cell": 1, "between_sites_of": "W", "no_barrier": "From both sites the guest relaxed to within 1 Å of one place, so it makes no hop between them.", "no_binding": "The guest's places with and without the vacancy are 1.0 Å apart, so the difference between two sites might count as binding.", "substitution_energy_eV": {"r²SCAN": 1.09, "PBEsol": 0.89, "RPBE": 1.18}, "barrier_of_the_host's_own_atom_eV": {"r²SCAN": 1.78, "PBEsol": 1.6, "RPBE": 1.62}, "vacancy's_formation_energy_with_no_guest_eV": {"r²SCAN": 1.09, "PBEsol": 1.42, "RPBE": 1.06}, "in_r²SCAN": {"with_no_vacancy": {"distance_from_the_site_Å": 0.1, "neighbours": {"W": {"count": 11, "shortest_Å": 2.63, "mean_Å": 2.9}}, "charge_e": -0.34, "volume_Å³": 18.9, "moment_μB": 0.0}, "at_the_start": {"neighbours": {"W": {"count": 9, "shortest_Å": 2.65, "mean_Å": 2.91}}, "charge_e": -0.29, "volume_Å³": 21.3, "moment_μB": 0.0, "atoms_near": "W -1.14 1.63 1.75; W 1.39 1.35 -1.93; W -0.28 -0.70 -2.63; W -1.59 -1.38 1.76; W 2.55 -1.01 -0.52; W 0.22 -2.79 -0.45; W 1.30 -2.14 1.91; W -2.43 -1.86 -0.79; W 0.73 3.33 0.27; W 0.14 -0.15 3.54; N 2.47 2.53 -0.46"}}}, {"hop": 3, "cell": 2, "between_sites_of": "W", "no_barrier": "From both sites the guest relaxed to within 1 Å of one place, so it makes no hop between them.", "substitution_energy_eV": {"r²SCAN": 1.77, "PBEsol": 1.73, "RPBE": 1.78}, "binding_to_the_vacancy_eV": {"r²SCAN": 0.63, "PBEsol": 0.69, "RPBE": 0.64}, "barrier_of_the_host's_own_atom_eV": {"r²SCAN": 2.74, "PBEsol": 2.79, "RPBE": 2.66}, "vacancy's_formation_energy_with_no_guest_eV": {"PBEsol": 0.62, "RPBE": 0.01}, "in_r²SCAN": {"with_no_vacancy": {"distance_from_the_site_Å": 0.3, "neighbours": {"N": {"count": 1, "shortest_Å": 2.39, "mean_Å": 2.39}, "W": {"count": 11, "shortest_Å": 2.77, "mean_Å": 2.98}}, "charge_e": -0.12, "volume_Å³": 19.4, "moment_μB": 0.0}, "at_the_start": {"neighbours": {"N": {"count": 1, "shortest_Å": 2.36, "mean_Å": 2.36}, "W": {"count": 10, "shortest_Å": 2.8, "mean_Å": 2.98}}, "charge_e": -0.07, "volume_Å³": 20.6, "moment_μB": 0.0}}}, {"hop": 4, "cell": 3, "between_sites_of": "W", "no_barrier": "From both sites the guest relaxed to within 1 Å of one place, so it makes no hop between them.", "no_binding": "The guest's places with and without the vacancy are 1.0 Å apart, so the difference between two sites might count as binding.", "substitution_energy_eV": {"r²SCAN": 0.62, "PBEsol": 0.49, "RPBE": 0.77}, "barrier_of_the_host's_own_atom_eV": {"r²SCAN": 0.93, "PBEsol": 0.78, "RPBE": 0.89}, "vacancy's_formation_energy_with_no_guest_eV": {"PBEsol": 1.9, "RPBE": 1.42}, "in_r²SCAN": {"with_no_vacancy": {"distance_from_the_site_Å": 0.2, "neighbours": {"W": {"count": 11, "shortest_Å": 2.7, "mean_Å": 2.9}}, "charge_e": -0.4, "volume_Å³": 20.0, "moment_μB": 0.0}, "at_the_start": {"neighbours": {"W": {"count": 8, "shortest_Å": 2.65, "mean_Å": 2.82}}, "charge_e": -0.35, "volume_Å³": 21.7, "moment_μB": 0.0, "atoms_near": "W -0.49 -2.60 -0.13; W -1.69 -0.98 1.97; W 1.71 2.20 0.03; W -1.20 1.87 1.68; W 0.45 1.44 -2.36; W -0.75 -1.08 -2.53; W 2.05 -1.76 1.21; W 2.79 0.04 -1.01; N 0.16 3.02 -1.07; N -2.54 2.16 -0.66"}}}], "run_times": ["r²SCAN relaxations and elastic bands in our DFT code, for a hop into a vacancy, 4 runs (107 atoms): 28 to 108 s each on one H200.", "searches for lower electronic states, and single points in r²SCAN, PBEsol and RPBE, in our DFT code, 7 runs (107 to 108 atoms): 32 to 92 s each on one H200.", "a search for paths on the learned potential PET-MAD-S 1.6, 4 runs (107 atoms): 51 to 137 s each on 4 vCPUs (AMD EPYC).", "r²SCAN relaxations and elastic bands in our DFT code, for a hop into a vacancy, 4 runs (107 atoms): 16 to 29 s each on one H100.", "searches for lower electronic states, and single points in r²SCAN, PBEsol and RPBE, in our DFT code, 8 runs (107 to 108 atoms): 33 to 44 s each on one H100.", "r²SCAN relaxations in our DFT code, of a guest on the host's site, 4 runs (108 atoms): 101 to 206 s each on 8 vCPUs (AMD EPYC).", "r²SCAN relaxation of an element's crystal in our DFT code, 2 runs (1 to 2 atoms): 9 to 18 s each on 8 vCPUs (AMD EPYC).", "PBEsol relaxation of an element's crystal in our DFT code, 2 runs (1 to 2 atoms): 7 to 12 s each on 8 vCPUs (AMD EPYC).", "RPBE relaxation of an element's crystal in our DFT code, 2 runs (1 to 2 atoms): 8 to 16 s each on 8 vCPUs (AMD EPYC)."]}